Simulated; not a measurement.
{"formula": "ScGa2MoO6", "space_group": "C2/c", "property": "magnetic ordering temperature, exchange couplings and magnons", "method": {"name": "r²SCAN+U (U = 2.7 eV on Mo) fit to collinear orders' energies, with a classical Monte Carlo", "program": "The DFT code and UppASD 6.0.2", "known_error": "On oxides and fluorides with a U it was mostly too low, and came within a quarter of the measured ordering temperature for 7 of 9 in our first test but only 1 of 11 in a second, where it gave 0.1 to 2 times the measured one, and it was far too high for a ferromagnetic iodide."}, "notes": ["These values belong to the calculated collinear order, which may well not be the real one, and another order would have others.", "The couplings are from the energies of collinear orders, with the relaxed crystal held. 16 runs were made, in cells of up to 40 atoms. The k-meshes have 24 to 48 points.", "The model leaves out anisotropy, which can hold a collinear order against a small gain.", "The Curie–Weiss temperature is much rougher than an ordering temperature, and can have the wrong sign where couplings compete.", "A coupling's neighbours are the number of such pairs that an atom of its first site has, on average.", "With the same couplings, quantum spins S would have mean-field and Curie–Weiss temperatures (S + 1)/S times as large as these classical ones.", "With a U the couplings and magnons may still be too strong. Classical spins order too low, which can hide that in the temperature.", "The remaining notes are on the crystal's structure and ground state.", "The gap in r²SCAN+U may be too narrow, but a U on Mo or W can also open a gap in a crystal that is really a metal.", "r²SCAN+U can choose the wrong magnetic order, or give one to a crystal that really has none."], "caution": "Some of these results are doubtful; see the notes after them.", "values": {"neel_temperature_K": null, "mean_field_temperature_K": null, "curie_weiss_temperature_K": -18, "model_keeps_the_order": false, "magnon_bandwidth_meV": null, "mean_spins_with_what_they_induce_μB": {"Mo": 3.0}, "chief_couplings": [{"pair": "Mo–Mo", "distance_Å": 4.99, "neighbours": 2, "spins": "opposed", "J_meV": -0.86}, {"pair": "Mo–Mo", "distance_Å": 5.14, "neighbours": 2, "spins": "opposed", "J_meV": -0.45}, {"pair": "Mo–Mo", "distance_Å": 5.42, "neighbours": 2, "spins": "parallel", "J_meV": -0.54}, {"pair": "Mo–Mo", "distance_Å": 5.66, "neighbours": 2, "spins": "opposed", "J_meV": 0.08}, {"pair": "Mo–Mo", "distance_Å": 5.97, "neighbours": 2, "spins": "opposed", "J_meV": -0.42}, {"pair": "Mo–Mo", "distance_Å": 6.67, "neighbours": 4, "spins": "parallel", "J_meV": -0.05}, {"pair": "Mo–Mo", "distance_Å": 8.04, "neighbours": 4, "spins": "parallel", "J_meV": -0.01}]}, "structure": {"cell": {"a": 9.707, "b": 9.162, "c": 5.419, "beta": 100.09}, "sites": [["Sc", "4e", 0, 0.0979, 0.25], ["Ga", "8f", 0.1907, 0.4101, 0.3021], ["Mo", "4e", 0, 0.729, 0.25], ["O", "8f", 0.1135, 0.0892, 0.6226], ["O", "8f", 0.1161, 0.2536, 0.1195], ["O", "8f", 0.1355, 0.4249, 0.6126]], "relaxed_in": "r²SCAN+U (U = 2.7 eV on Mo)", "starting_structure": "a calculated one from the Alexandria database"}, "ground_state": {"method": "r²SCAN+U", "program": "dft", "energy_above_hull_meV_per_atom": 13, "magnetic_order": "antiferromagnetic"}, "notes_on_the_results": {"notes": ["They are fitted to E = −Σ J e·e over pairs of unit vectors, so a positive J favours parallel spins. There are 7 couplings, out to 8.0 Å, which take in those of longer bonds. The fit misses the energies by 0.01 meV per spin, where those energies span 3.3 meV per spin.", "All of one atom's couplings add up to: Mo +1.99 meV. In such a sum each counts as positive where it favours this order. In the model, parallel spins lie 3.3 meV per spin above this order, with the structure held.", "Cooled in UppASD, the model ends in a spiral or canted state, 0.07 meV per spin below this order. That gain is 6.6% of the cooled state's energy. In that state the Mo–Mo pairs at 4.99 Å that are opposed in this order have a mean cosine of −0.75, and the Mo–Mo pairs at 5.42 Å that are parallel in this order have a mean cosine of +0.12.", "In a classical Monte Carlo (UppASD) the cooled state orders at 3.5 K, against 8.2 K in mean field. Since that state isn't the collinear order that was calculated, neither of its temperatures is given as a value."]}, "run_times": {"this_property": ["r²SCAN+U single point, 2 runs (20 atoms, 48 k-points, spin-polarised): 22 to 31 s each on 4 vCPUs (AMD EPYC).", "r²SCAN+U single point, 14 runs (40 atoms, 24 k-points, spin-polarised): 12 to 41 s each on 16 vCPUs, summing to 5.4 min.", "UppASD, classical Heisenberg Monte Carlo temperature scan with the model's ground state (2 spins and 18 couplings per cell, supercells of some thousands of spins): 21 s on 16 vCPUs (Intel Xeon).", "Together these used 95 vCPU-minutes."]}}